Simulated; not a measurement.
{"formula": "C6H5Br3Se", "space_group": "C2/c", "property": "band gap", "method": {"name": "HSE06, without phonons or spin–orbit coupling, but for the values that name the coupling", "program": "dft", "known_error": "In our tests on 150 semiconductors to which it gave 1 to 4 eV, HSE06 missed the measured gap by 0.3 eV on average, and was up to about 1 eV too narrow in ionic ones."}, "notes": ["HSE06's band edges were sought on its k-mesh, at points where the ground state's bands lie at or near their edges, and where its own levels pointed to a narrower gap. So a place that symmetry doesn't fix is usually taken from those bands, and is only rough.", "Coordinates of k are in the reciprocal axes of the conventional cell."], "values": {"band_gap_eV": 2.35, "gap_type": "indirect", "valence_top_at": "near k = (0.71, 0.22, −0.38)", "conduction_bottom_at": "zone-boundary point k = (0, 1, 0)", "least_direct_gap_eV": 2.45, "least_direct_gap_at": "zone-boundary point k = (0, 1, 0)", "band_gap_with_spin_orbit_eV": 2.31}, "structure": {"cell": {"a": 11.316, "b": 22.264, "c": 8.004, "beta": 110.8}, "sites": [["C", "8f", 0.0459, 0.131, 0.0245], ["C", "8f", 0.054, 0.2393, 0.0231], ["C", "8f", 0.0776, 0.2418, 0.544], ["C", "8f", 0.0851, 0.1346, 0.5427], ["C", "8f", 0.1153, 0.1842, 0.0577], ["C", "8f", 0.1484, 0.1894, 0.5771], ["H", "8f", 0.0938, 0.0881, 0.0505], ["H", "8f", 0.1079, 0.2806, 0.0464], ["H", "8f", 0.125, 0.285, 0.5719], ["H", "8f", 0.2178, 0.1817, 0.1096], ["H", "8f", 0.2507, 0.1912, 0.6297], ["Se", "8f", 0.1815, 0.0607, 0.5912], ["Br", "4e", 0, 0.6197, 0.25], ["Br", "4e", 0, 0.9995, 0.25], ["Br", "8f", 0.1779, 0.4139, 0.1132], ["Br", "8f", 0.1782, 0.4144, 0.5638]], "relaxed_in": "r²SCAN+rVV10", "starting_structure": "a measured one from the Crystallography Open Database"}, "ground_state": {"method": "r²SCAN+rVV10", "program": "dft", "energy_above_hull_meV_per_atom": 134, "band_gap_eV": 1.82, "magnetic_order": "none"}, "notes_on_the_results": {"notes": ["The gap with spin–orbit coupling is HSE06's, less the 0.04 eV that the coupling takes from the gap in r²SCAN on this structure."]}, "run_times": {"this_property": ["HSE06 single point with band energies (60 atoms, 9 k-points, bands at 9 k-points): 57 s on 32 vCPUs (AMD EPYC).", "r²SCAN single point, 2 runs (60 atoms): 10 s (12 k-points) and 21 s (48 k-points) on 16 vCPUs (AMD EPYC).", "r²SCAN single point with band energies, 3 runs (60 atoms, 12 k-points): from 36 s (bands at 59 k-points) to 42 s (bands at 44 k-points) on 16 vCPUs (AMD EPYC), summing to 2.0 min.", "r²SCAN+SOC single point with band energies (60 atoms, 12 k-points, with a search for the band edges over many further k-points): 35 s on 16 vCPUs (AMD EPYC).", "Together these used 79 vCPU-minutes.", "Of these, the runs added for a study of the band edges with spin–orbit coupling (methods run: r²SCAN, r²SCAN+SOC) used 49 vCPU-minutes.", "A calculation may also rest on runs that weren't added for it."]}}